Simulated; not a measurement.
{"formula": "BiSbTe3", "space_group": "R3m", "property": "vacancy", "of": {"defect": "Bi vacancy", "charge": 0}, "method": {"name": "r²SCAN+rVV10 supercell, relaxed in a fixed cell", "program": "dft", "known_error": "In 25 pure metals the vacancy's energy was 0.3 eV from the measured one on average and up to 1.1 eV off, and five vacancies other than O's in compounds with a gap were 0.2 to 1.1 eV too low; no alloy or metallic compound was checked, and of magnetic compounds only two oxides, whose O vacancies were 0.3 and 0.9 eV too high."}, "notes": ["It is in a supercell of 60 atoms that repeats every 13.0 Å.", "In the compound the chemical potential of Bi is at most its element's, and wherever it is lower, the vacancy costs less by as much.", "A hybrid might put the form with bonded anions lowest, since a functional without exact exchange favours holes that are spread out. HSE with 34.5% exact exchange and spin–orbit coupling puts the Te–Te pair of CdTe's Cd vacancy 0.52 eV under the tetrahedral form (Kavanagh et al., arXiv:2103.00984).", "This functional tends to spread holes that may really be localised, with a distortion and a deep level, and no starting structure was made to localise a single one.", "Only the neutral defect was calculated, though in a crystal with a gap a charged one may cost less.", "The values leave out spin–orbit coupling.", "The remaining notes are on the crystal's structure and ground state.", "Without spin–orbit coupling, the gap in r²SCAN+rVV10 of a compound of Pb, Bi or Po can be far wider than the real one, as it is in PbTe and Bi₂Te₃.", "With spin–orbit coupling a gap in r²SCAN+rVV10 is usually too narrow, so it needn't be nearer the real one than the gap without."], "caution": "Some of these results are doubtful; see the notes after them.", "values": {"formation_energy_with_its_atom_put_in_its_element_eV": 1.67, "the_same_with_no_atom_moved_eV": 2.23, "element_as": "rhombohedral Bi (space group R-3m)", "change_of_net_moment_muB": null}, "structure": {"cell": {"a": 4.338, "c": 31.251}, "sites": [["Bi", "3a", 0, 0, 0], ["Sb", "3a", 0, 0, 0.2046], ["Te", "3a", 0, 0, 0.3893], ["Te", "3a", 0, 0, 0.6006], ["Te", "3a", 0, 0, 0.8181]], "relaxed_in": "r²SCAN+rVV10", "starting_structure": "a calculated one from the Materials Project"}, "ground_state": {"method": "r²SCAN+rVV10", "program": "dft", "energy_above_hull_meV_per_atom": 2, "magnetic_order": "none"}, "notes_on_the_results": {"notes": ["The energy with no atom moved is rough, since it adds the gain by relaxing as found on the relaxation's coarser k-points.", "Relaxing moves the nearest atoms: 6 Te by 0.04 Å inwards on average.", "It has no moment in this cell, where both spins share an odd number of electrons equally, though a lone vacancy would have at least one unpaired. The crystal's gap in r²SCAN+rVV10 is 0.49 eV, and the vacancy leaves 3.0 holes in the valence band or near it. Electrons or holes crowd the band of so small a cell, and an estimate of that, 0.63 eV, has been taken off the energy. Even so, the vacancy's energy can lie 0.5 eV from a lone one's.", "The final run's finer k-points raised the vacancy's energy by 0.10 eV, which is included. A learned potential (PET-OMat) gave DFT its first guess, and found no other low minimum by pushing the atoms around this vacancy. Three further starting structures for DFT had a new bond between two of the vacancy's anions. Those gave no clearly lower form. Also relaxed: the same site from a starting structure with bonded anions, 0.57 eV higher (its largest move is Te's 1.05 Å and its shortest new contact is Te–Te at 2.81 Å)."]}, "run_times": {"this_property": ["The learned potential PET-OMat, relaxations of a supercell with a vacancy (59 atoms, 1 defect position): 30 s on 16 vCPUs (Intel Xeon).", "r²SCAN+rVV10 relaxation in a fixed cell, 5 runs (6 k-points): from 76 s (59 atoms, 6 steps) to 1.7 min (59 atoms, 8 steps) on 16 vCPUs (AMD EPYC), summing to 7.5 min.", "r²SCAN+rVV10 single point, 10 runs (59 atoms): from 35 s (6 k-points) to 1.9 min (6 k-points, spin-polarised) on 16 vCPUs (AMD EPYC), summing to 14 min.", "r²SCAN+rVV10 single point, 2 runs (5 atoms): 10 s (72 k-points) and 14 s (324 k-points) on 4 vCPUs.", "Together these used 5.9 vCPU-hours.", "Its runs, timed or not, include those on the perfect crystal, but not any shared ones behind its element's energy."]}}